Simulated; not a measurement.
{"formula": "MnNi2PdPt", "space_group": "P2_1/m", "property": "magnetocrystalline anisotropy and orbital moments", "method": {"name": "r²SCAN with spin–orbit coupling, in the projected form, by second variation, summed by tetrahedra", "program": "dft", "known_error": "On 20 ferromagnetic metals in our tests, given their measured structures and orders, it had the measured easy direction for 16 and the anisotropy constant within a factor of two for 10, but another order can reverse its sign. r²SCAN has no unique form for spins that can tilt. On 60 random magnets with small cells, in the DFT code but with smearing, older PAW data and coarser k-meshes, the spin–orbit part in its multicollinear form, which we trust less, differed from the projected form's by a median of 21%, and had the other sign for 6. In the projected form, second variation came within 10% of self-consistent runs for 56 of the 58 of those that had both."}, "notes": ["The anisotropy field is 2K/M, the magnetic hardness is √(K/μ₀M²), and the bound on the energy product is for a coercivity as large as that field.", "With so heavy an element, second variation can be a third off a self-consistent result.", "The anisotropy is for 0 K, and includes the dipolar energy. We haven't tested the orbital moments against measurements.", "An element's sites are numbered as they come in the structure.", "The remaining notes are on the crystal's structure and ground state.", "r²SCAN can give a metal moments that are too large, or that the real one lacks, and can choose the wrong order."], "values": {"anisotropy_constant_MJ_per_m3": 1.2, "anisotropy_energy_meV_per_magnetic_atom": 0.17, "easy_axis": "[1 0 0.42]", "hard_axis": "[−0.43 0 1]", "direction_is_clear_of_the_k_point_error": true, "anisotropy_field_T": 2.8, "magnetic_hardness_parameter": 1.14, "bound_on_the_energy_product_kJ_per_m3": 233, "spin_magnetisation_T": 1.08, "orbital_moments_μB": {"spins along [1 0 0.42]": {"Mn": 0.023, "Ni1": 0.068, "Ni2": 0.012, "Pd": 0.01, "Pt": 0.099}, "spins along b": {"Mn": 0.022, "Ni1": 0.051, "Ni2": 0.04, "Pd": 0.013, "Pt": 0.088}}}, "structure": {"cell": {"a": 5.871, "b": 3.785, "c": 5.939, "beta": 90.08}, "sites": [["Mn", "2e", 0.0612, 0.25, 0.3283], ["Ni", "2e", 0.4566, 0.25, 0.1399], ["Ni", "2e", 0.8366, 0.25, 0.9536], ["Pd", "2e", 0.6567, 0.25, 0.5574], ["Pt", "2e", 0.2373, 0.25, 0.7652]], "relaxed_in": "r²SCAN", "starting_structure": "a calculated one from the Alexandria database"}, "ground_state": {"method": "r²SCAN", "program": "dft", "energy_above_hull_meV_per_atom": 98, "magnetic_order": "ferromagnetic"}, "notes_on_the_results": {"notes": ["Spin–orbit coupling is added to the collinear state by second variation. In r²SCAN the spin moments within atomic spheres are Mn 3.88, Ni1 0.89, Ni2 0.87, Pd 0.25, Pt 0.32 μB. The magnetic atoms are taken to be those of Mn, Ni1 and Ni2.", "The easiest direction is [1 0 0.42]. Spins along b cost 0.165 meV per magnetic atom more, and along [−0.43 0 1], the hardest, 0.214. The barrier between the first two is K = 1.20 MJ/m³, to within about 0.09 from the k-points and how they are summed.", "In meV per magnetic atom, the energy along b less that along [1 0 0.42] is made of +0.208 from spin–orbit coupling in second variation with smearing, −0.023 from removing the smearing and −0.020 from the dipolar fields between the atoms (without a sample's shape). Half the change in each element's spin–orbit energy is Mn −0.035, Ni −0.097, Pd −0.010, Pt +0.296. That splits what two elements cause together equally between them, and would add up to the first part if second order were exact.", "Orbital moments are means over a site's atoms, projected on orthogonalised (Löwdin) atomic orbitals, in second variation, and positive where parallel to the atom's spin.", "The dipolar part is summed over the spin density of the run without spin–orbit coupling. It leaves out each atom's field on itself, taking an atom to be all the points that lie nearest to it.", "In its projected form, r²SCAN sees the spin density only along the direction that is being tested, so a tilt of the spins away from that direction has no exchange field.", "The finest k-mesh has 9,720 points. The directions' energies are summed on it by tetrahedra, which have no smearing but converge more slowly with the k-mesh. The density, the spin and orbital moments and the elements' shares have a Gaussian smearing of 0.1 eV. The PAW data and the cutoff, of 627 eV, are the defaults of the DFT code."]}, "run_times": {"this_property": ["r²SCAN single point (10 atoms, 360 k-points, spin-polarised): 49 s on 8 vCPUs (Intel Xeon).", "NumPy and SciPy, dipolar sum over the spin density: 5 s on 8 vCPUs (Intel Xeon).", "r²SCAN single point with force-theorem magnetic anisotropy, continued from the converged state, 2 runs (10 atoms, 360 k-points, spin-polarised): 8.7 min (2,880-point k-mesh for the non-self-consistent bands) and 25 min (9,720-point k-mesh for the non-self-consistent bands) on 8 vCPUs (Intel Xeon).", "Together these used 4.6 vCPU-hours."]}}